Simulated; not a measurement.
{"formula": "Ti2FeCoSb2", "space_group": "R3m", "property": "relaxed structure and formation energy", "method": {"name": "r²SCAN", "program": "dft", "known_error": "On magnetic metals in our tests, it missed measured formation enthalpies by 0.08 eV per atom and volumes by 2% on average. Its competing phases and elements may have used any of our builds. Put on one zero, their energies agreed within 0.13 meV per atom in nine of ten, but about one magnetic run in fifty ended in another state."}, "notes": ["A learned potential took the relaxation's first steps, and DFT finished it. No distortion of lower symmetry was looked for, except any that an order of spins or orbitals brings, so the crystal may be unstable against one.", "The values with spin–orbit coupling rest on a further run, with no atom moved and the spins started along c. All the others leave it out.", "The hull is built from a list of measured and predicted phases of these elements, in the same method. Most of those were relaxed by a learned potential and then loosely by DFT, which in a few left the potential's cell as it was.", "In our tests the cohesive energies of 22 transition metals missed by 0.4 eV per atom on average, and a compound carries its elements' errors in proportion.", "The states at the Fermi level are averaged over about 0.1 eV.", "A label such as Ti1 counts that element's sites, in the structure's order.", "Our list of phases has no other structure of this formula, so none was compared.", "r²SCAN puts the magnetic metals Cr, Fe and Co too low in energy beside many of their compounds, so one that has been made can seem unstable, most of all where that element is among its competing phases. In our tests, the formation energies of CoSb, Co₂P, Zr₂Co, HfCo₂, FeGe, FeSi and Cr₃Si lay about 0.1 to 0.2 eV per atom above measured ones, but those of Pt's alloys with Cr or Fe (CrPt₃, FePt, FePt₃ and Fe₃Pt) lay about as far below.", "r²SCAN can give a metal moments that are too large, or that the real one lacks, and can choose the wrong order."], "values": {"formation_energy_eV_per_atom": -0.485, "energy_above_hull_meV_per_atom": 33, "cohesive_energy_eV_per_atom": 4.46, "band_gap_eV": 0.0, "states_at_fermi_level_per_eV_per_atom": 0.43, "unenhanced_sommerfeld_coefficient_mJ_per_K2_per_mol_of_atoms": 1.02, "density_g_per_cm3": 7.28, "volume_Å3_per_atom": 17.26, "magnetic_order": "ferrimagnetic", "kind_of_order_is_decided_in_this_method": true, "net_moment_μB_per_formula_unit": 0.99, "formation_energy_with_spin_orbit_eV_per_atom": -0.483, "band_gap_with_spin_orbit_eV": 0.0, "states_at_fermi_level_with_spin_orbit_per_eV_per_atom": 0.43, "dimensions_of_bonding": 3, "is_polar": true, "nearest_neighbours_Å": {"Co–Sb": 2.54, "Ti–Co": 2.55, "Ti–Fe": 2.56}, "neighbours": {"Ti1": "3 Co at 2.55 Å, 1 Fe at 2.62 Å and 6 Sb (3 at 2.94 and 3 at 2.95 Å)", "Ti2": "1 Co at 2.55 Å, 3 Fe at 2.56 Å and 6 Sb (3 at 2.95 and 3 at 2.99 Å)", "Fe": "4 Ti (3 at 2.56 and 1 at 2.62 Å) and 4 Sb (1 at 2.57 and 3 at 2.58 Å)", "Co": "4 Sb (1 at 2.54 and 3 at 2.55 Å) and 4 Ti at 2.55 Å", "Sb1": "3 Co at 2.55 Å, 1 Fe at 2.57 Å and 6 Ti (3 at 2.94 and 3 at 2.95 Å)", "Sb2": "1 Co at 2.54 Å, 3 Fe at 2.58 Å and 6 Ti (3 at 2.95 and 3 at 2.99 Å)"}, "lowest_mixture_of_other_formulas": [{"formula": "TiCoSb", "space_group": "F-43m", "share_of_atoms": 0.5, "formation_energy_eV_per_atom": -0.658, "structure_is_from": "the Materials Project"}, {"formula": "TiSb", "space_group": "P6_3/mmc", "share_of_atoms": 0.333, "formation_energy_eV_per_atom": -0.567, "structure_is_from": "the Materials Project"}, {"formula": "Fe", "share_of_atoms": 0.167}], "energy_above_that_mixture_meV_per_atom": 33}, "structure": {"cell": {"a": 4.172, "c": 20.605}, "sites": [["Ti", "3a", 0, 0, 0], ["Ti", "3a", 0, 0, 0.5024], ["Fe", "3a", 0, 0, 0.1272], ["Co", "3a", 0, 0, 0.6263], ["Sb", "3a", 0, 0, 0.2519], ["Sb", "3a", 0, 0, 0.7494]], "relaxed_in": "r²SCAN", "before_relaxation": {"source": "a calculated one, made by putting other elements into a structure from the Materials Project or the Crystallography Open Database and relaxing it with the learned potential PET-OMat", "space_group": "R3m", "cell": {"a": 4.194, "c": 20.404}, "sites": [["Ti", "3a", 0, 0, 0], ["Ti", "3a", 0, 0, 0.4988], ["Fe", "3a", 0, 0, 0.1236], ["Co", "3a", 0, 0, 0.6248], ["Sb", "3a", 0, 0, 0.2494], ["Sb", "3a", 0, 0, 0.75]]}}, "notes_on_the_results": {"notes": ["The formation energy is relative to ω-Ti (lower in r²SCAN than its usual form), ferromagnetic bcc Fe, ferromagnetic fcc Co (lower in r²SCAN than its usual form) and rhombohedral Sb."]}, "run_times": {"relaxation_and_ground_state": ["r²SCAN single point, 3 runs (6 atoms, spin-polarised): from 29 s (338 k-points, light settings) to 53 s (256 k-points, light settings) on 4 vCPUs, summing to 2.1 min.", "r²SCAN relaxation (6 atoms, 392 k-points, spin-polarised, 6 steps): 19 s on 16 vCPUs (AMD EPYC).", "r²SCAN relaxation (24 atoms, 96 k-points, spin-polarised, 8 steps): 12 s on one H100 GPU.", "r²SCAN single point, 10 runs: from 5 s (6 atoms, 338 k-points, light settings) to 97 s (6 atoms, 1,600 k-points, spin-polarised) on 4 vCPUs, summing to 5.3 min.", "r²SCAN single point, 7 runs (spin-polarised): from 13 s (12 atoms, 196 k-points, light settings) to 4.5 min (24 atoms, 400 k-points, light settings) on 16 vCPUs, summing to 8.2 min.", "r²SCAN single point with band energies, 2 runs (6 atoms, 1,600 k-points, spin-polarised): 52 s (bands at 213 k-points) and 78 s (bands at 19 k-points) on 4 vCPUs.", "r²SCAN single point with density of states (6 atoms, 196 k-points, 1,568-point k-mesh for the density of states, spin-polarised): 18 s on 4 vCPUs (Intel Xeon 6975P-C).", "r²SCAN+SOC single point with density of states (6 atoms, 196 k-points, 1,568-point k-mesh for the density of states): 3.5 min on 4 vCPUs (Intel Xeon 6975P-C).", "Together these used 3.2 vCPU-hours and 12 s of an H100."]}}